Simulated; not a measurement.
{"material": "amorphous SiO₂/largely crystalline HfO₂ with an oxide layer of 75% Pa and 25% Eu", "family": "dipole layers between amorphous silica and largely crystalline hafnia", "design": {"dopant": "Pa", "codopant": "Eu", "share": 25}, "added_cations_1e14_per_cm2": {"Eu": 1.81, "Pa": 5.44}, "method": "Learned potentials made this structure. NEP89 quenched the two films, and PET-MAD relaxed them, and then, with every mass set to 25 u, melted the middle of the stack at 5000 K, held it at 3200 K for 4.5 ps, cooled it to 1400 K in 9 ps and then to 100 K, and relaxed it. r²SCAN in VASP at 420 eV (PAW, Γ point, dipole correction) then relaxed it for up to 12 steps, towards 0.12 eV/Å. Atoms tagged 0 stayed where the potentials put them, and those tagged 2 moved as one body. A threshold shift is the vacuum step of a blank, which is the same stack with a layer of HfO₂, less this stack's. The learned potential is poor for open 4f shells, so it melted Y in place of Eu, and only the DFT relaxation tells the two apart. There Eu is trivalent, with its 4f electrons held in the core, so their levels are left out of the gap. Our DFT code has no PAW file of Eu, Gd or Yb with 4f in the core, so VASP calculated these cells. The undoped ones are our DFT code's.", "check_against_measurements": "This method missed its check: for six elements, differences between mean shifts were 0.32 V off, where 0.25 was allowed and predicting no change gives 0.44. That supports a large change's direction, and not its size. The other quantities are unchecked. No measured shift was compared for Eu. No measured shift was compared for Pa.", "limits": "There is no silicon channel, gate metal or fixed charge, and the layer was put at the interface by hand. The potentials have no explicit long-range electrostatics. PET-MAD's energies favour large dipoles more than r²SCAN's do, so it probably exaggerates differences between layers. The slab's free faces can set its gap. The melt's height is fixed by an assumed volume for each oxide, which the added thickness mostly repeats.", "note": "This is one small glass. Its step scatters from glass to glass by 0.6 to 1.2 V, depending on the layer, so only the mean of many is a prediction. A state's shares are of its weight inside VASP's PAW spheres, and another division would give other shares.", "zero_of_the_shifts": "The blank only adds HfO₂ to HfO₂, which should shift nothing, yet its vacuum step lies 0.26 ± 0.05 V from that of the stack with no layer, for an unknown cause. So the zero of these shifts is unsure by about that much, and those from the blank were mostly more negative than the measured ones.", "threshold_shift_of_all_cells_V": {"mean": -0.34, "standard_error": 0.055, "cells": 128, "mean_from_the_stack_with_no_layer": -0.075}, "r2SCAN": {"vacuum_step_hafnia_less_silica_eV": -0.315, "slab_gap_eV": 2.406, "highest_filled_state_shares": {"O": 0.94, "Si": 0.0, "Hf": 0.06, "Pa": 0.0, "Eu": 0.0}, "lowest_empty_state_shares": {"O": 0.03, "Si": 0.0, "Hf": 0.0, "Pa": 0.97, "Eu": 0.0}, "threshold_shift_V": -0.651, "largest_force_left_eV_per_angstrom": 0.509, "dopants": {"Eu": {"effective_coordination_number": 5.99, "oxygen_bond_angstrom": 2.37, "share_of_its_oxygens_on_Si": 0.54, "share_of_its_oxygens_on_Hf": 0.62}, "Pa": {"effective_coordination_number": 4.93, "oxygen_bond_angstrom": 2.159, "share_of_its_oxygens_on_Si": 0.41, "share_of_its_oxygens_on_Hf": 0.55}}, "Si_O_Si_bridges": 41, "oxygens_on_one_Si": 14, "O_O_bonds": 0}, "HSE06_on_that_structure": {"slab_gap_eV": 3.834}, "structure_from_the_learned_potentials": {"cell_angstrom": [10.5, 10.5, 30.0], "elements": "O Si Si Si O O O Si O O O O O O O Si O O Si Si O O Si O O Si O O Si O Si O Si O Si O O O Si O O O O O Si Si O O O Si O O O O Si O O Si O O O O O Si O Si O Si Si Si O O O O Hf O O O Hf Hf O Hf O Hf Hf O O Hf O O O O Hf O O O O Hf Hf O O O Hf O O Hf O O O O Hf O Hf Hf O O Hf Hf Hf O O O O O O O O O Hf O O Hf Hf Hf Hf O O O O Hf O O O O O O Pa O O O Eu O Pa O Pa O O O O Pa O O Pa Pa O O O O O Eu", "tags": "00010101100101010011101101110001011110000001000010010101011110101100010112121211111222221212111212222222112122211212121121221211112122121122211111111111111111111111111111", "positions_angstrom": [[7.743, 0.365, 5.718], [9.655, 6.299, 8.337], [7.18, 1.645, 6.593], [9.962, 7.596, 11.002], [1.966, 5.513, 5.92], [2.751, 3.888, 9.874], [10.245, 7.582, 7.552], [2.045, 9.13, 10.443], [1.377, 0.006, 11.037], [6.762, 8.245, 5.523], [7.498, 1.3, 8.171], [9.46, 0.887, 10.47], [8.402, 5.485, 7.686], [3.336, 2.017, 14.851], [0.429, 5.288, 8.258], [8.456, 10.39, 11.303], [3.124, 0.401, 6.944], [3.268, 7.054, 7.682], [6.264, 7.225, 13.358], [1.946, 3.709, 11.243], [5.558, 4.215, 11.621], [9.973, 4.476, 5.966], [5.107, 5.769, 11.312], [5.172, 8.442, 13.322], [5.882, 6.712, 7.511], [9.125, 6.978, 13.845], [9.18, 8.948, 11.266], [7.17, 10.208, 10.303], [1.796, 0.036, 7.814], [5.55, 1.588, 6.394], [4.544, 6.226, 8.269], [1.02, 7.897, 10.679], [3.195, 3.532, 8.361], [9.289, 6.712, 9.84], [9.372, 4.146, 14.654], [1.493, 5.896, 16.164], [9.25, 4.309, 16.258], [1.057, 1.199, 8.709], [6.973, 10.341, 8.72], [4.412, 6.795, 5.384], [4.245, 4.676, 7.886], [9.366, 8.758, 5.532], [4.045, 2.17, 8.469], [3.868, 5.816, 12.38], [7.913, 9.271, 6.112], [8.308, 4.665, 6.289], [7.144, 5.593, 5.485], [2.264, 9.379, 8.86], [0.433, 4.142, 14.168], [2.872, 6.86, 6.104], [5.365, 10.351, 8.362], [4.708, 6.293, 9.854], [7.734, 9.245, 7.761], [3.406, 8.8, 11.248], [6.051, 6.814, 5.899], [0.786, 2.568, 11.054], [7.751, 3.126, 6.263], [4.335, 0.801, 14.301], [5.015, 4.518, 16.565], [3.25, 4.846, 14.702], [2.358, 6.81, 18.475], [1.903, 3.441, 7.349], [9.895, 6.787, 12.408], [0.908, 4.65, 6.826], [8.708, 2.8, 14.111], [3.686, 8.878, 12.857], [0.64, 10.018, 6.843], [0.274, 8.526, 6.352], [4.538, 0.976, 7.512], [0.528, 1.173, 10.262], [1.712, 7.989, 5.714], [5.945, 5.964, 14.34], [10.285, 3.258, 18.778], [2.022, 5.875, 22.795], [4.8, 2.406, 20.536], [9.995, 2.38, 22.588], [5.692, 2.174, 18.753], [2.023, 9.376, 22.798], [0.975, 2.3, 20.215], [6.6, 5.768, 19.78], [0.946, 2.347, 16.248], [10.16, 5.992, 20.324], [10.461, 5.913, 18.28], [3.488, 9.374, 24.195], [6.153, 0.631, 23.093], [7.268, 2.382, 22.796], [4.74, 5.88, 22.611], [6.153, 7.629, 23.094], [2.639, 3.905, 17.643], [4.783, 0.628, 24.568], [0.892, 4.272, 20.929], [7.599, 4.131, 24.612], [9.764, 9.885, 20.008], [4.545, 5.684, 19.107], [9.819, 9.236, 17.806], [7.265, 9.381, 22.798], [2.91, 0.692, 17.364], [3.488, 2.374, 24.195], [8.745, 2.379, 24.176], [10.038, 7.63, 24.543], [7.597, 0.632, 24.611], [9.994, 5.878, 22.588], [3.487, 5.874, 24.193], [4.74, 9.38, 22.612], [9.639, 7.888, 20.189], [3.894, 9.296, 17.146], [2.34, 7.624, 24.611], [5.77, 9.62, 17.972], [2.34, 4.124, 24.611], [4.784, 7.626, 24.568], [0.909, 0.624, 23.076], [8.414, 5.092, 20.274], [0.632, 4.142, 17.196], [0.908, 4.124, 23.073], [8.742, 1.334, 20.159], [2.34, 0.624, 24.616], [7.742, 8.773, 17.584], [8.745, 5.878, 24.176], [0.207, 7.441, 16.894], [1.435, 7.35, 20.949], [10.039, 4.126, 24.544], [7.754, 9.548, 19.52], [10.036, 0.629, 24.544], [4.784, 4.128, 24.569], [8.686, 7.26, 16.53], [4.741, 2.381, 22.612], [2.941, 2.32, 19.947], [7.508, 9.673, 15.791], [0.82, 0.3, 16.943], [5.933, 4.047, 20.866], [2.023, 2.373, 22.797], [3.466, 5.79, 17.044], [0.908, 7.625, 23.073], [8.744, 9.379, 24.176], [5.78, 9.39, 20.011], [7.267, 5.88, 22.796], [0.727, 0.506, 21.068], [4.273, 7.478, 16.46], [7.598, 7.629, 24.61], [6.153, 4.13, 23.094], [9.994, 9.379, 22.588], [5.95, 7.505, 20.844], [0.427, 0.763, 18.779], [8.132, 0.328, 12.803], [8.419, 1.521, 17.067], [10.303, 0.427, 15.056], [3.295, 6.918, 20.282], [7.147, 4.386, 18.165], [2.799, 3.124, 12.518], [5.737, 0.658, 20.947], [7.108, 5.668, 16.386], [10.438, 7.338, 14.732], [4.284, 2.466, 17.034], [5.946, 2.132, 15.941], [8.058, 2.67, 18.872], [4.628, 10.294, 15.514], [5.421, 1.703, 13.473], [1.708, 8.948, 16.722], [2.563, 7.958, 13.588], [1.791, 6.027, 13.611], [3.411, 10.44, 13.254], [3.865, 8.863, 19.405], [8.051, 0.912, 14.988], [4.73, 3.832, 13.55], [1.328, 5.112, 11.732], [6.332, 6.704, 11.815], [6.802, 7.036, 18.202], [7.756, 7.826, 13.73], [8.568, 5.466, 14.167], [1.186, 2.019, 14.127]]}, "structure_after_r2SCAN": {"cell_angstrom": [10.5, 10.5, 30.0], "elements": "O Si Si Si O O O Si O O O O O O O Si O O Si Si O O Si O O Si O O Si O Si O Si O Si O O O Si O O O O O Si Si O O O Si O O O O Si O O Si O O O O O Si O Si O Si Si Si O O O O Hf O O O Hf Hf O Hf O Hf Hf O O Hf O O O O Hf O O O O Hf Hf O O O Hf O O Hf O O O O Hf O Hf Hf O O Hf Hf Hf O O O O O O O O O Hf O O Hf Hf Hf Hf O O O O Hf O O O O O O Pa O O O Eu O Pa O Pa O O O O Pa O O Pa Pa O O O O O Eu", "tags": "00010101100101010011101101110001011110000001000010010101011110101100010112121211111222221212111212222222112122211212121121221211112122121122211111111111111111111111111111", "positions_angstrom": [[7.743, 0.365, 5.718], [9.655, 6.299, 8.337], [7.18, 1.645, 6.593], [10.041, 7.588, 10.98], [1.966, 5.513, 5.92], [2.724, 3.922, 9.855], [10.245, 7.582, 7.552], [2.086, 9.14, 10.45], [1.384, 0.003, 11.041], [6.762, 8.245, 5.523], [7.498, 1.3, 8.171], [9.475, 0.926, 10.449], [8.402, 5.485, 7.686], [3.483, 2.05, 14.752], [0.429, 5.288, 8.258], [8.509, 10.373, 11.247], [3.124, 0.401, 6.944], [3.268, 7.054, 7.682], [6.311, 7.261, 13.32], [1.983, 3.72, 11.257], [5.635, 4.305, 11.52], [9.973, 4.476, 5.966], [5.121, 5.834, 11.287], [5.213, 8.48, 13.365], [5.882, 6.712, 7.511], [9.206, 6.966, 13.813], [9.272, 8.963, 11.173], [7.194, 10.197, 10.296], [1.796, 0.036, 7.814], [5.55, 1.588, 6.394], [4.544, 6.226, 8.269], [1.1, 7.873, 10.649], [3.195, 3.532, 8.361], [9.33, 6.694, 9.847], [9.431, 4.132, 14.624], [1.694, 6.1, 16.103], [9.158, 4.244, 16.216], [1.057, 1.199, 8.709], [6.973, 10.341, 8.72], [4.412, 6.795, 5.384], [4.245, 4.676, 7.886], [9.366, 8.758, 5.532], [4.045, 2.17, 8.469], [3.881, 5.873, 12.36], [7.913, 9.271, 6.112], [8.308, 4.665, 6.289], [7.144, 5.593, 5.485], [2.264, 9.379, 8.86], [0.564, 4.275, 14.481], [2.872, 6.86, 6.104], [5.365, 10.351, 8.362], [4.67, 6.36, 9.845], [7.734, 9.245, 7.761], [3.457, 8.883, 11.277], [6.051, 6.814, 5.899], [0.838, 2.551, 11.086], [7.751, 3.126, 6.263], [4.468, 0.812, 14.255], [4.952, 4.736, 16.96], [3.392, 4.735, 14.723], [2.338, 7.141, 18.527], [1.903, 3.441, 7.349], [9.964, 6.822, 12.388], [0.908, 4.65, 6.826], [9.103, 2.715, 13.957], [3.712, 8.875, 12.891], [0.64, 10.018, 6.843], [0.274, 8.526, 6.352], [4.538, 0.976, 7.512], [0.55, 1.182, 10.265], [1.712, 7.989, 5.714], [5.971, 5.972, 14.247], [10.331, 3.328, 18.542], [2.013, 6.007, 22.619], [4.772, 2.524, 20.358], [9.986, 2.512, 22.413], [5.494, 2.32, 18.469], [2.014, 9.507, 22.622], [0.936, 2.417, 20.072], [6.606, 5.884, 19.736], [1.186, 2.379, 16.192], [10.185, 6.079, 20.149], [10.596, 5.931, 18.116], [3.479, 9.506, 24.02], [6.144, 0.763, 22.918], [7.259, 2.514, 22.62], [4.731, 6.012, 22.435], [6.144, 7.761, 22.918], [2.588, 4.151, 17.623], [4.774, 0.76, 24.392], [0.848, 4.376, 20.769], [7.59, 4.263, 24.436], [9.895, 9.978, 19.854], [4.467, 5.985, 19.246], [9.965, 9.337, 17.665], [7.256, 9.513, 22.623], [3.08, 0.83, 17.248], [3.479, 2.506, 24.02], [8.736, 2.511, 24.0], [10.028, 7.762, 24.367], [7.588, 0.764, 24.435], [9.985, 6.01, 22.412], [3.478, 6.006, 24.017], [4.731, 9.512, 22.436], [9.605, 7.948, 19.859], [4.09, 9.481, 17.122], [2.331, 7.756, 24.436], [5.97, 9.633, 17.891], [2.331, 4.256, 24.435], [4.775, 7.758, 24.393], [0.9, 0.756, 22.9], [8.444, 5.188, 20.128], [0.676, 4.255, 16.972], [0.899, 4.256, 22.898], [8.955, 1.499, 19.979], [2.331, 0.756, 24.44], [7.905, 8.752, 17.555], [8.736, 6.01, 24.0], [0.329, 7.549, 16.822], [1.34, 7.535, 20.834], [10.03, 4.258, 24.368], [7.894, 9.735, 19.426], [10.027, 0.761, 24.368], [4.775, 4.26, 24.394], [8.809, 7.232, 16.554], [4.732, 2.513, 22.437], [2.911, 2.493, 19.803], [7.749, 9.639, 15.761], [0.988, 0.362, 16.847], [5.932, 4.13, 20.699], [2.014, 2.505, 22.622], [3.487, 6.075, 17.234], [0.899, 7.757, 22.898], [8.735, 9.511, 24.0], [5.956, 9.555, 19.911], [7.258, 6.012, 22.621], [0.814, 0.602, 20.913], [4.351, 7.647, 16.449], [7.589, 7.761, 24.434], [6.144, 4.262, 22.918], [9.984, 9.511, 22.413], [6.01, 7.678, 20.731], [0.542, 0.845, 18.645], [8.226, 0.277, 12.772], [8.233, 1.658, 16.858], [10.365, 0.469, 15.042], [3.302, 7.31, 20.342], [7.138, 4.431, 18.157], [2.893, 3.146, 12.482], [5.818, 0.846, 20.76], [7.085, 5.631, 16.284], [10.499, 7.326, 14.72], [4.117, 2.778, 16.896], [5.885, 3.185, 15.274], [8.138, 2.796, 18.728], [5.021, 10.612, 15.575], [5.519, 1.558, 13.289], [1.889, 9.072, 16.637], [2.584, 7.952, 13.584], [2.009, 5.959, 13.68], [3.418, 10.383, 13.434], [3.992, 9.124, 19.314], [8.162, 0.874, 14.889], [4.946, 3.746, 13.49], [1.306, 5.058, 11.841], [6.324, 6.825, 11.755], [6.851, 7.068, 18.144], [7.818, 7.8, 13.715], [8.646, 5.427, 14.064], [1.23, 2.061, 14.002]]}, "run_times": ["melt and quench of 2 cells with the learned potential PET-MAD, 64 runs (170 atoms): 2,748 to 5,863 s each on 4 vCPUs (AMD EPYC, Intel Xeon).", "r²SCAN relaxation in VASP, 128 runs (170 atoms): 1,240 to 6,112 s each on 16 vCPUs (AMD EPYC, Intel Xeon).", "HSE06 single point in VASP, 4 runs (170 atoms): 1,778 to 3,280 s each on 16 vCPUs (AMD EPYC)."]}